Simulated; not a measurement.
{"formula": "BiScO3", "space_group": "R3m", "property": "effective masses", "method": {"name": "r²SCAN without spin–orbit coupling or phonons, as the bare bands' conductivity masses, averaged over each edge's carriers at 300 K", "program": "The DFT code and BoltzTraP2 26.3.1", "known_error": "Without spin–orbit coupling, masses in compounds of Tl, Pb, Bi, Po or At can be far off, and in our tests on two lead chalcogenides were about four times the measured ones or more."}, "notes": ["A carrier's mass is the harmonic mean over directions.", "The distance to the next band is the least at one k-point, among the states within 0.1 eV of the edge.", "Spin–orbit coupling on its heavy atoms can change the masses markedly.", "Coordinates of k are in the reciprocal axes of the conventional cell.", "The remaining notes are on the crystal's structure and ground state.", "With spin–orbit coupling a gap in r²SCAN is usually too narrow, so it needn't be nearer the real one than the gap without."], "values": {"electron_mass_mₑ": 0.52, "electron_masses_by_direction_mₑ": {"in the ab plane": 0.49, "along c": 0.59}, "electron_density_of_states_mass_mₑ": 1.1, "effective_density_of_conduction_states_at_300_K_per_cm3": 2.7e+19, "conduction_bottom_at": "zone-boundary point k = (0.5, 0, 0.5)", "distance_to_the_next_conduction_band_eV": 1.84, "hole_mass_mₑ": 1.7, "hole_masses_by_direction_mₑ": {"in the ab plane": 1.4, "along c": 2.9}, "hole_density_of_states_mass_mₑ": 1.8, "effective_density_of_valence_states_at_300_K_per_cm3": 6e+19, "valence_top_at": "zone-boundary point k = (0, 0, 1.5)", "distance_to_the_next_valence_band_eV": 0.58}, "structure": {"cell": {"a": 5.847, "c": 7.436}, "sites": [["Bi", "3a", 0, 0, 0], ["Sc", "3a", 0, 0, 0.4091], ["O", "9b", 0.1545, 0.8455, 0.198]], "relaxed_in": "r²SCAN", "starting_structure": "a calculated one from the Open Quantum Materials Database"}, "ground_state": {"method": "r²SCAN", "program": "dft", "energy_above_hull_meV_per_atom": 47, "magnetic_order": "none"}, "notes_on_the_results": {"notes": ["The remaining notes are on the crystal's structure and ground state.", "Another structure of this formula, one from the Materials Project in space group C2/c, lies 22 meV per atom below the crystal.", "Without spin–orbit coupling, a wide gap in r²SCAN of an oxide of Bi is typically within about 10% of the measured edge of absorption."]}, "run_times": {"this_property": ["r²SCAN single point with band energies, 6 runs (5 atoms, 128 k-points): from 6 s (bands at 5 k-points) to 13 s (bands at 178 k-points) on 4 vCPUs (AMD EPYC), summing to 59 s.", "BoltzTraP2, band interpolation and Boltzmann transport (5 atoms, 2 bands, 420 irreducible k-points): 33 s on 4 vCPUs (AMD EPYC).", "Together these used 6.1 vCPU-minutes."]}}